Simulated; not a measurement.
{"formula": "Mg3Al7Si4O22", "space_group": "Amm2", "property": "band gap", "method": {"name": "HSE06, without phonons or spin–orbit coupling", "program": "dft", "known_error": "We have no test on such magnets, and in our tests on 44 magnetic insulators of 3d metals HSE06 missed the measured gap by 0.7 eV on average."}, "notes": ["Coordinates of k are in the reciprocal axes of the conventional cell.", "The remaining notes are on the crystal's structure and ground state.", "r²SCAN can choose the wrong magnetic order, or give one to a crystal that really has none."], "caution": "The crystal's structure or ground state is in some doubt; see the notes after the results.", "structure": {"cell": {"a": 6.723, "b": 16.095, "c": 13.717}, "sites": [["Mg", "2a", 0, 0, 0], ["Mg", "2b", 0.5, 0, 0.295], ["Mg", "4d", 0, 0.121, 0.5083], ["Mg", "4e", 0.5, 0.1188, 0.7777], ["Al", "4d", 0, 0.1847, 0.3127], ["Al", "4d", 0, 0.1863, 0.0055], ["Al", "4e", 0.5, 0.187, 0.2844], ["Al", "8f", 0.2484, 0.2126, 0.6485], ["Al", "8f", 0.2498, 0.0963, 0.1477], ["Si", "2a", 0, 0, 0.3051], ["Si", "2b", 0.5, 0, 0.9898], ["Si", "4d", 0, 0.0973, 0.795], ["Si", "4e", 0.5, 0.0986, 0.4989], ["Si", "4e", 0.5, 0.1798, 0.9757], ["O", "2a", 0, 0, 0.5516], ["O", "2a", 0, 0, 0.7689], ["O", "2b", 0.5, 0, 0.5204], ["O", "2b", 0.5, 0, 0.7393], ["O", "4c", 0.1973, 0, 0.2336], ["O", "4c", 0.3001, 0, 0.0566], ["O", "4d", 0, 0.0836, 0.3662], ["O", "4d", 0, 0.0985, 0.1002], ["O", "4d", 0, 0.0998, 0.9148], ["O", "4d", 0, 0.2293, 0.604], ["O", "4d", 0, 0.2355, 0.4192], ["O", "4e", 0.5, 0.084, 0.9252], ["O", "4e", 0.5, 0.0952, 0.1909], ["O", "4e", 0.5, 0.1033, 0.3783], ["O", "4e", 0.5, 0.2251, 0.6901], ["O", "4e", 0.5, 0.2331, 0.8793], ["O", "8f", 0.1982, 0.1406, 0.7501], ["O", "8f", 0.2166, 0.1844, 0.2386], ["O", "8f", 0.2999, 0.1803, 0.0449], ["O", "8f", 0.3019, 0.1414, 0.5455]], "relaxed_in": "r²SCAN", "starting_structure": "a calculated one from the Alexandria database"}, "values": {"band_gap_eV": 3.13, "gap_type": "direct", "valence_top_at": "zone-boundary point k = (0.5, 0, 0)", "conduction_bottom_at": "zone-boundary point k = (0.5, 0, 0)", "least_direct_gap_eV": 3.13, "sizes_of_the_largest_moments_within_atomic_spheres_μB": {"O": 0.81}}, "ground_state": {"method": "r²SCAN", "program": "dft", "energy_above_hull_meV_per_atom": 52, "band_gap_eV": 1.42, "magnetic_order": "ferromagnetic", "kind_of_order_is_decided_in_this_method": false}, "notes_on_the_results": {"notes": ["Both edges belong to the minority spin.", "The valence bands are as high at the zone-boundary point k = (0.5, 1, 0), to within 0.01 eV.", "The remaining notes are on the crystal's structure and ground state.", "The magnetic order is undecided, since the lowest states are too close to rank with confidence.", "The gap depends on the order: in r²SCAN and on the same k-points, another state, with opposed spins and no net moment, has a gap that is 0.06 eV wider."]}, "run_times": {"this_property": ["HSE06 single point with band energies (72 atoms, 12 k-points, bands at 4 k-points, spin-polarised): 2.7 min on 32 vCPUs (Intel Xeon)."]}}